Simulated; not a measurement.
{"formula": "C13H11NO3S", "space_group": "P-1", "property": "effective masses", "method": {"name": "r²SCAN+rVV10 without spin–orbit coupling or phonons, as the bare bands' conductivity masses, averaged over each edge's carriers at 300 K", "program": "The DFT code and BoltzTraP2 26.3.1"}, "notes": ["A carrier's mass is the harmonic mean over directions.", "The distance to the next band is the least at one k-point, among the states within 0.1 eV of the edge.", "A density-of-states mass gives the effective density of states at 300 K, and can lie under the conductivity mass where a band isn't parabolic.", "Values are capped at 50 mₑ. A heavier mass is only rough, and the interpolation's noise can make it far too light.", "Coordinates of k are in the reciprocal axes of the conventional cell.", "The remaining notes are on the crystal's structure and ground state.", "In a crystal of molecules, the gap in r²SCAN+rVV10 was typically 35 to 45% narrower than by G₀W₀ in our tests."], "structure": {"cell": {"a": 7.625, "b": 8.898, "c": 9.178, "alpha": 67.5, "beta": 81.16, "gamma": 82.25}, "sites": [["C", "2i", 0.0096, 0.2524, 0.3873], ["C", "2i", 0.0122, 0.321, 0.2216], ["C", "2i", 0.1465, 0.2762, 0.1226], ["C", "2i", 0.1526, 0.136, 0.4461], ["C", "2i", 0.2106, 0.7716, 0.0483], ["C", "2i", 0.2743, 0.3796, 0.6719], ["C", "2i", 0.2862, 0.1613, 0.1837], ["C", "2i", 0.2882, 0.0915, 0.3458], ["C", "2i", 0.2992, 0.5451, 0.624], ["C", "2i", 0.39, 0.2617, 0.7657], ["C", "2i", 0.4407, 0.591, 0.6726], ["C", "2i", 0.4425, 0.5261, 0.2324], ["C", "2i", 0.4665, 0.6916, 0.187], ["H", "2i", 0.0959, 0.5912, 0.8285], ["H", "2i", 0.1421, 0.3302, -0.0048], ["H", "2i", 0.1232, 0.7008, 0.1511], ["H", "2i", 0.1399, 0.8859, 0.981], ["H", "2i", 0.1625, 0.345, 0.6352], ["H", "2i", 0.2569, 0.7027, 0.9712], ["H", "2i", 0.3332, 0.4873, 0.1966], ["H", "2i", 0.3901, 0.125, 0.1064], ["H", "2i", 0.3721, 0.1328, 0.8039], ["H", "2i", 0.3932, 0.0015, 0.3982], ["H", "2i", 0.4599, 0.7192, 0.6364], ["O", "2i", 0.0414, 0.0873, 0.7059], ["O", "2i", 0.2944, 0.9607, 0.6603], ["O", "2i", 0.3585, 0.8146, 0.0981], ["N", "2i", 0.1638, 0.0561, 0.614], ["S", "2i", 0.164, 0.6935, 0.4876]], "relaxed_in": "r²SCAN+rVV10", "starting_structure": "a measured one from the Crystallography Open Database"}, "values": {"electron_mass_mₑ": 44, "electron_masses_by_direction_mₑ": {"at 4° from a": 20, "at 12° from c": "over 50", "at 3° from the normal to the ac plane": "over 50"}, "electron_density_of_states_mass_mₑ": 14, "effective_density_of_conduction_states_at_300_K_per_cm3": 1.4e+21, "conduction_bottom_at": "zone-boundary point k = (0.5, 0, 0)", "distance_to_the_next_conduction_band_eV": 0.06, "hole_mass_mₑ": 6.5, "hole_masses_by_direction_mₑ": {"at 11° from b": 3.2, "at 4° from a": 8.3, "at 3° from the normal to the ab plane": 37}, "hole_density_of_states_mass_mₑ": 6.1, "effective_density_of_valence_states_at_300_K_per_cm3": 3.8e+20, "valence_top_at": "zone-boundary point k = (0, 0, 0.5)", "distance_to_the_next_valence_band_eV": 0.05}, "ground_state": {"method": "r²SCAN+rVV10", "program": "dft", "energy_above_hull_meV_per_atom": 337, "magnetic_order": "none"}, "notes_on_the_results": {"notes": ["Electrons, whose edge lies at the zone-boundary point k = (0.5, 0, 0): 19.6 mₑ at 4° from a, 68 at 12° from c and 390 at 3° from the normal to the ac plane, with a harmonic mean of 43.9. Their density-of-states mass, with all bands and valleys, is 14.4 mₑ. At the edge's own wavevector, the next band lies 0.19 eV higher. Among the states within 0.1 eV of the edge, that vertical distance falls to about 0.06 eV.", "The remaining notes are on the crystal's structure and ground state.", "Its volume ends 8% smaller than in the measured structure from which it began. The calculation leaves out thermal and zero-point expansion."], "on_the_method": {"known_error": "We have no test on crystals of molecules or on bands as narrow as its electrons' and holes', whose masses depend strongly on the functional, and whose real carriers often hop as small polarons."}}, "run_times": {"this_property": ["r²SCAN+rVV10 single point with band energies, 4 runs (58 atoms, 3×3×3 k-mesh): from 22 s (bands at 50 k-points) to 86 s (bands at 297 k-points) on 16 vCPUs, summing to 3.5 min.", "BoltzTraP2, band interpolation and Boltzmann transport (58 atoms, 6 bands, 307 irreducible k-points): 2 s on 4 vCPUs (Intel Xeon).", "Together these used 56 vCPU-minutes."]}}